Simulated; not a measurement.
{"formula": "Mo2OF8", "space_group": "C2/m", "property": "band gap", "method": {"name": "HSE06, without phonons or spin–orbit coupling", "program": "dft", "known_error": "In our one test on a magnet of a 4d or 5d metal HSE06's gap was about 2 eV wider than the measured one, and in 44 magnetic insulators of 3d metals it missed by 0.7 eV on average."}, "notes": ["The least direct gap is taken within one spin.", "HSE06's band edges were sought on its k-mesh, at points where the ground state's bands lie at or near their edges, and where its own levels pointed to a narrower gap. So a place that symmetry doesn't fix is usually taken from those bands, and is only rough.", "An atomic sphere holds only a third to three quarters of a 4d or 5d ion's spin.", "Coordinates of k are in the reciprocal axes of the conventional cell.", "The remaining notes are on the crystal's structure and ground state.", "r²SCAN+U+rVV10 can choose the wrong magnetic order, or give one to a crystal that really has none.", "A U can give moments to a compound with one d electron that really has none, as it does the metal SrVO₃, and VO₂, whose ions really pair."], "caution": "The crystal's structure or ground state is in some doubt; see the notes after the results.", "values": {"band_gap_eV": 1.65, "gap_type": "indirect, but nearly direct", "valence_top_at": "zone-boundary point k = (0, 1, 0)", "conduction_bottom_at": "zone-boundary point k = (0.5, 0.5, 0)", "least_direct_gap_eV": 1.67, "least_direct_gap_at": "near k = (0.52, 0, 0.01)", "sizes_of_the_largest_moments_within_atomic_spheres_μB": {"Mo": 0.52, "O": 0.21}}, "structure": {"cell": {"a": 5.839, "b": 8.698, "c": 6.43, "beta": 88.72}, "sites": [["Mo", "4i", 0.1187, 0, 0.2627], ["O", "2a", 0, 0, 0], ["F", "4i", 0.191, 0, 0.5762], ["F", "4i", 0.4207, 0, 0.1902], ["F", "8j", 0.0885, 0.2108, 0.2928]], "relaxed_in": "r²SCAN+U+rVV10 (U = 2.7 eV on Mo)", "starting_structure": "a calculated one from the Alexandria database"}, "ground_state": {"method": "r²SCAN+U+rVV10", "program": "dft", "energy_above_hull_meV_per_atom": 76, "band_gap_eV": 1.07, "magnetic_order": "ferromagnetic", "kind_of_order_is_decided_in_this_method": false}, "notes_on_the_results": {"notes": ["Both edges belong to the majority spin.", "The remaining notes are on the crystal's structure and ground state.", "The magnetic order is undecided, since the lowest states are too close to rank with confidence.", "The gap in r²SCAN+U+rVV10 may be too narrow, but a U on Mo or W can also open a gap in a crystal that is really a metal.", "A U works against bonds between atoms of Mo or W, and favours moments in their place: in our tests with r²SCAN, it removed the pairs of MoO₂'s measured structure, and took the real La₂Mo₂O₇ from 9 to 67 meV per atom above the hull. Here such atoms have moments and lie near enough to bond, so those moments, the structure and any gap may be false, and the crystal may seem more stable than it is."]}, "run_times": {"this_property": ["HSE06 single point with band energies (11 atoms, 48 k-points, bands at 5 k-points, spin-polarised): 33 s on 16 vCPUs (AMD EPYC)."]}}